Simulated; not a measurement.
{"formula": "Ca(BH4)2", "space_group": "I-42d", "property": "spin–orbit splittings at the band edges", "method": {"name": "r²SCAN with spin–orbit coupling", "program": "dft", "known_error": "In our tests on 11 semiconductors with no atom heavier than tellurium, r²SCAN's split-off energies were typically 5% under the measured ones (in Carrier and Wei, arXiv:cond-mat/0403409), while its gaps are usually too narrow, and its spin splittings have had only one test against measurement (Sakano et al., arXiv:1205.3005)."}, "notes": ["The bands, and so the gap, were made self-consistent with spin–orbit coupling, with no atom moved.", "The remaining notes are on the crystal's structure and ground state.", "The gap in r²SCAN is typically 20 to 30% too narrow, by our tests."], "caution": "The crystal's structure or ground state is in some doubt; see the notes after the results.", "structure": {"cell": {"a": 5.861, "c": 12.893}, "sites": [["Ca", "4a", 0, 0, 0], ["B", "8c", 0, 0, 0.2245], ["H", "16e", 0.1014, 0.1383, 0.8287], ["H", "16e", 0.1096, 0.1264, 0.28]], "relaxed_in": "r²SCAN", "starting_structure": "a calculated one from the Materials Project"}, "values": {"r²SCAN_gap_without_the_coupling_eV": 5.64, "r²SCAN_gap_with_the_coupling_eV": 5.64, "valence_top_at": "Γ", "conduction_bottom_at": "Γ", "valence_spin_splitting_meV": 0, "valence_spin_splitting_coefficient_α_eV_Å": "under 0.05", "conduction_spin_splitting_meV": 0, "conduction_spin_splitting_coefficient_α_eV_Å": "under 0.05"}, "ground_state": {"method": "r²SCAN", "program": "dft", "energy_above_hull_meV_per_atom": 27, "magnetic_order": "none"}, "notes_on_the_results": {"notes": ["Without the coupling, neither edge is a threefold level that lies clear of the other bands, so no split-off energy is given.", "Spins at the valence edge: the band's two branches lie within 1 meV of each other. Near Γ they have no splitting that is linear in k, or one with a coefficient under 0.05 eV Å.", "Spins at the conduction edge: the band's two branches lie within 1 meV of each other. Near Γ they have no splitting that is linear in k, or one with a coefficient under 0.05 eV Å.", "The remaining notes are on the crystal's structure and ground state.", "The crystal lies 27 meV per atom above another structure of this formula, one from the Materials Project in space group Fddd."]}, "run_times": {"this_property": ["r²SCAN+SOC single point with band energies (22 atoms, 75 k-points, with a search for the band edges over many further k-points): 18 s on 16 vCPUs (AMD EPYC)."]}}